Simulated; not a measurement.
{"subject": "a clean grain boundary", "material": "W (bcc)", "boundary": "Σ3 (77-2)/(1 1 10)[1-10] asymmetric tilt boundary", "method": "Plane-wave PAW DFT in our DFT code, at 0 K, without vibrations or spin–orbit coupling. The cell is a periodic bicrystal of 83 atoms, with two equivalent boundaries about 13 Å apart. r²SCAN relaxed its atoms (to 0.01 eV/Å, from a shaken start in place of the program's test for saddles) and its third vector, with the other two held at r²SCAN's bulk lattice. The boundary's energy is the bicrystal's excess over the perfect crystal, on the same k-points in the plane. The work of separation is the energy to part one boundary into two faces in the same repeat, so it has no plastic work and no larger reconstruction. The faces are as the cut leaves them, and may keep part of the boundary. r²SCAN relaxed the faces on a coarser mesh, and their energy is on the bicrystal's. The values in PBEsol and RPBE are single points on r²SCAN's structures, scaled evenly to each method's own bulk volume. The bicrystal's mesh has 64 k-points, a Gaussian smearing of 0.15 eV is extrapolated to none, and the smooth cutoff's middle is 450 eV in r²SCAN, 450 eV in PBEsol and 450 eV in RPBE. The search for lower electronic states was on for these energies.", "search": "Potentials only proposed the structures. 1,313 trials, many with annealing, varied the grains' slide and the boundary's number of atoms, in repeats of up to 2 coincidence cells. Most ran on the learned potential NEP89, and the learned potential PET-MAD ranked the best. The first two searches, which were independent, ended on the same energy. r²SCAN relaxed 4 candidates, and this is the lowest that ended soundly, or the simplest within 0.003 J/m² plus 0.7% of it. The cut is the weakest that the potential found among 74 flat and wavy ones, with the two weakest compared in r²SCAN.", "lab_check": "This sort missed its lab check, of clean boundaries in metals. The median of three of our higher-energy boundaries stood for a polycrystal. The energies were measured hot, and ours are at 0 K. Works of separation are unchecked.", "our_tests": "These are of samples from all our crystals. Of 62 boundaries searched again, about three times as long and from other seeds, 4 fell by 3 to 5% in energy and no other by over 1%. In 30, grains 1.7 times as thick changed the energy by 1.3% on average (at most 6.5%), and the excess volume by 0.03 Å (10% of its mean). Relaxing 13 again, with no symmetry and the program's own tolerances and test for saddles, left 12 within 0.5%, while one grain of the other transformed. On six, VASP's r²SCAN was within 3% of our DFT code's in the work of separation, and in the energy within 4%, or 0.003 J/m² for a twin of 0.02.", "geometry": {"disorientation_deg": 60.0, "lower_grain's_directions": {"x": "[1-10]", "y": "[-1-1-7]"}, "r²SCAN_lattice_constants_A": [3.169, 3.169, 3.169], "in_series": ["the misorientation of the (111) twin, on other planes through [1-10], at 46.7° (the plane's inclination to (111))"]}, "boundary_energy_J_m2": {"r²SCAN": 1.971, "PBEsol": 1.86, "RPBE": 1.729}, "work_of_separation_J_m2": {"r²SCAN": 6.03, "PBEsol": 6.21, "RPBE": 5.27}, "agreement": "The methods agree on the sign of the boundary's energy, and span 12% of r²SCAN's value. The methods agree on the sign of the work of separation, and span 16% of r²SCAN's value.", "r²SCAN_plain_faces": {"about": "r²SCAN relaxed the perfect crystal's slab, 14 Å thick or more and in its smallest repeat, at the flat cut on this plane that the potential found weakest. Where the grains' planes differ, it's the mean of their two slabs. The work to those faces is the work of that cleaving less the boundary's energy.", "work_of_cleaving_the_perfect_crystal_J_m2": 8.0, "work_of_separation_to_those_faces_J_m2": 6.03}, "r²SCAN_form": {"about": "A bond joins atoms within 3.83 Å. An atom is disturbed if its nearest shells, of twelve or more atoms, lie, as a root mean square, over a tenth of the shortest bond from their places in either grain. A hole's radius is the distance from its middle to the nearest nucleus. Counts are for one boundary.", "excess_volume_A3_per_A2": 0.22, "repeat_in_coincidence_cells": 1, "repeat's_area_A2": 50.7, "the_boundary's_plane_is": "no mirror or glide plane", "disturbed_atoms_per_nm2": 31.6, "net_bonds_missing_per_nm2": 15.8, "bonds_cut_in_separation_per_nm2": 47.3, "shortest_distances_A": {"bicrystal": {"W–W": 2.51}, "bulk": {"W–W": 2.74}}, "roomiest_hole's_radius_A": {"bicrystal": 2.16, "bulk": 1.77}}, "r²SCAN_sites": {"about": "The 12 most disturbed of the boundary's unlike sites, and then the bulk's.", "columns": ["element", "height_over_the_boundary_A", "in_each_repeat", "bonds", "shortest_bond_A", "mean_bond_A", "voronoi_volume_A3", "bader_charge_e"], "rows": [["W", 0.62, 1, 11, 2.51, 2.8, 15.8, -0.21], ["W", -0.29, 1, 12, 2.54, 2.85, 15.7, -0.12], ["W", -1.15, 1, 12, 2.51, 2.85, 15.8, -0.14], ["W", 1.49, 1, 13, 2.54, 2.89, 15.7, -0.06], ["W", -2.05, 1, 12, 2.55, 2.86, 16.0, -0.16], ["W", -0.36, 1, 14, 2.72, 2.94, 16.3, 0.07], ["W", 0.66, 1, 14, 2.74, 3.01, 18.1, 0.13], ["W", 1.6, 1, 14, 2.75, 3.01, 18.1, 0.12], ["W", -0.74, 1, 13, 2.7, 2.97, 17.5, 0.01], ["W", 1.11, 1, 13, 2.66, 2.95, 17.2, 0.03], ["W", -1.29, 1, 14, 2.74, 2.97, 17.1, 0.11], ["W", -1.68, 1, 13, 2.69, 2.96, 17.4, 0.03], ["W", "bulk", null, 14, 2.74, 2.93, 15.9, 0.0]]}, "r²SCAN_other_forms": [{"repeat_in_coincidence_cells": 2, "boundary_energy_J_m2": 2.011, "excess_volume_A3_per_A2": 0.22}, {"repeat_in_coincidence_cells": 1, "boundary_energy_J_m2": 2.107, "excess_volume_A3_per_A2": 0.22}], "r²SCAN_structure": {"about": "The relaxed bicrystal, in Cartesian Å. One boundary lies at z = 13.24, and the other at about 0.", "cell": [[4.482, 0.0, 0.0], [0.0, 11.316, 0.0], [2.241, 3.938, 26.485]], "atoms": ["W 4.48 2.68 0.76", "W 2.24 4.52 0.83", "W 4.48 6.01 1.21", "W 2.24 7.47 1.62", "W 4.48 9.14 1.76", "W 2.24 10.66 2.15", "W 4.48 0.84 2.52", "W 2.24 2.45 2.74", "W 4.48 4.02 3.10", "W 2.24 5.54 3.43", "W 4.48 7.12 3.72", "W 2.24 8.67 4.03", "W 4.48 10.20 4.35", "W 2.24 11.76 4.65", "W 4.48 1.99 4.98", "W 2.24 3.54 5.29", "W 4.48 5.10 5.60", "W 2.24 6.65 5.92", "W 4.48 8.20 6.22", "W 2.24 9.77 6.55", "W 4.48 11.32 6.86", "W 2.24 1.55 7.17", "W 4.48 3.11 7.49", "W 2.24 4.66 7.79", "W 4.48 6.21 8.11", "W 2.24 7.77 8.43", "W 4.48 9.32 8.73", "W 2.24 10.87 9.06", "W 4.48 12.43 9.36", "W 2.24 2.64 9.68", "W 4.48 4.20 9.99", "W 2.24 5.77 10.28", "W 4.48 7.30 10.61", "W 2.24 8.87 10.97", "W 4.48 10.48 11.19", "W 2.24 11.97 11.57", "W 4.48 2.18 11.95", "W 2.24 3.84 12.09", "W 4.48 5.31 12.50", "W 2.24 6.79 12.88", "W 4.48 8.64 12.95", "W 2.24 2.07 13.86", "W 4.48 11.35 13.90", "W 2.24 9.11 14.35", "W 4.48 6.83 14.73", "W 2.24 4.67 14.85", "W 4.48 2.42 15.25", "W 2.24 11.47 15.57", "W 4.48 9.31 15.88", "W 2.24 7.08 16.18", "W 4.48 4.83 16.47", "W 2.24 2.64 16.80", "W 4.48 11.74 17.12", "W 2.24 9.52 17.46", "W 4.48 7.30 17.76", "W 2.24 5.07 18.06", "W 4.48 2.86 18.37", "W 2.24 11.96 18.69", "W 4.48 9.74 19.01", "W 2.24 7.51 19.31", "W 4.48 5.29 19.61", "W 2.24 3.08 19.94", "W 4.48 12.17 20.26", "W 2.24 9.96 20.58", "W 4.48 7.74 20.89", "W 2.24 5.52 21.19", "W 4.48 3.29 21.51", "W 2.24 12.39 21.83", "W 4.48 10.18 22.14", "W 2.24 7.96 22.43", "W 4.48 5.74 22.74", "W 2.24 3.51 23.07", "W 4.48 12.61 23.40", "W 2.24 10.42 23.73", "W 4.48 8.18 24.02", "W 2.24 5.94 24.32", "W 4.48 3.78 24.63", "W 2.24 12.84 24.94", "W 4.48 10.58 25.35", "W 2.24 8.43 25.47", "W 4.48 6.14 25.85", "W 2.24 15.22 26.30", "W 4.48 13.19 26.34"]}, "run_times": ["search for the boundary's low forms, on the learned potential NEP89 (in LAMMPS) and the learned potential PET-MAD, 2 runs: 348 to 372 s each on 16 vCPUs (AMD EPYC).", "r²SCAN relaxation of the bulk, in our DFT code (1 atoms): 18 s on 16 vCPUs (AMD EPYC).", "r²SCAN relaxation of one form of the boundary, with single points of it and of the perfect crystal, in our DFT code, 3 runs (83 atoms): 263 to 608 s each on 16 vCPUs (AMD EPYC, Intel Xeon).", "r²SCAN relaxation of one form of the boundary, with single points of it and of the perfect crystal, in our DFT code (160 atoms): 400 s on 32 vCPUs (AMD EPYC).", "r²SCAN single points of the bicrystal and the perfect crystal, in our DFT code, 2 runs (83 atoms): 3,103 to 8,495 s each on 16 vCPUs (AMD EPYC, Intel Xeon).", "search for the weakest cut, on the learned potential PET-MAD (83 atoms): 42 s on 16 vCPUs (Intel Xeon).", "r²SCAN relaxation and single point of the cleaved cell, in our DFT code, 4 runs (45 to 83 atoms): 746 to 1,585 s each on 16 vCPUs (AMD EPYC).", "PBEsol relaxation of the bulk, in our DFT code (1 atoms): 13 s on 16 vCPUs (AMD EPYC).", "PBEsol single points of the bicrystal and the perfect crystal, in our DFT code (83 atoms): 1,434 s on 16 vCPUs (AMD EPYC).", "PBEsol single point of the cleaved cell, in our DFT code (83 atoms): 576 s on 16 vCPUs (AMD EPYC).", "RPBE relaxation of the bulk, in our DFT code (1 atoms): 14 s on 16 vCPUs (AMD EPYC).", "RPBE single points of the bicrystal and the perfect crystal, in our DFT code (83 atoms): 1,964 s on 16 vCPUs (Intel Xeon 6975P-C).", "RPBE single point of the cleaved cell, in our DFT code (83 atoms): 734 s on 16 vCPUs (AMD EPYC).", "r²SCAN single points of the bicrystal and the perfect crystal, in our DFT code (160 atoms): 4,076 s on 32 vCPUs (AMD EPYC 9755).", "search for the perfect crystal's weakest flat cut, on the learned potential PET-MAD (45 atoms): 24 s on 8 vCPUs (AMD EPYC)."]}